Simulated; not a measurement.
{"step": "CH3C* + O* → CH2C* + OH*", "face": "Ni(111)", "about": "Part of a network of reactions for the thermal atomic layer deposition of Ni on itself. The slab was cut from the crystal at rev-vdW-DF2's lattice (a = 3.497 Å), and is 6.1 Å thick, with its lowest 50% of atoms held. It's a magnet in rev-vdW-DF2, with up to 0.7 μB on an atom, and the learned potentials that proposed its structures take no spin. In rev-vdW-DF2's tests of this slab with Cl, CO and an adatom, a finer k-mesh than the energies' moved an energy of adsorption by up to 0.01 eV (0.8%), a wider cell (where the site was the same) by 0.007 eV (0.4%), and more held layers by 0.01 eV (0.6%), where the percentages are of those energies' mean size. r²SCAN+rVV10 makes the clean slab a stronger magnet than rev-vdW-DF2 does (0.81 μB an atom against 0.65), and can stand apart on it: counted from CH₄ and H₂, it puts a C atom 0.48 eV higher, against at most 0.13 on the pure metals without spin.", "method": "Plane-wave PAW DFT in our DFT code. rev-vdW-DF2 made the structures and vibrations, from starts that learned potentials proposed, and r²SCAN+rVV10, optB88-vdW and RPBE are single points on those structures. optB88-vdW is close kin to rev-vdW-DF2, so their agreement shows little, and RPBE has no dispersion, so it binds large fragments too weakly. A star marks what is adsorbed. Each fragment is alone in its cell on a clean face, where a film that grows is crowded and rough. Energies are electronic, with no zero-point energy unless they say so. The slab is Ni64, with its lowest 32 atoms held, in a cell of 0.85 nm² by 22.5 Å, with a dipole correction. Its k-mesh is 2×2 shifted for structures and 3×3 shifted for energies, which are extrapolated from a Gaussian smearing of 0.2 eV. Each energy had a search for lower electronic states. rev-vdW-DF2's also tested for a magnet, and the other methods have spin only where it found one. Wavenumbers are with the slab held still, so by the reduced mass the stretch of a bond to one of its atoms is too low, by up to about half where that atom is much the lighter. Reactants and products are each at their lowest found, and apart, from runs that aren't among those timed here. Atoms count as bonded within 1.22 times the sum of their covalent radii plus 0.1 Å, and hollows of different stacking aren't told apart.", "search": "The learned potential PET-MAD began 18 scans and 40 guesses with the bonds half made, and refined the lowest, which it also tried at 24 other places. Another learned potential climbed from 32 copies of the lowest tops. DFT tried 3 of the lowest paths, and a lower one may exist. Moves between sites and conformers are taken to be faster than the step. One calculator jumped between all these structures, which is the likely cause of any warning on its trajectory's energy.", "known_errors": ["Against 15 barriers of small molecules on Ru, Rh, Ir and NiAl, derived from measurements (three are those of functionals that match molecular beams, one of them RPBE), the mean absolute error was 0.41 eV (46% of the mean size) in rev-vdW-DF2, 0.50 (55%) in r²SCAN+rVV10, 0.35 (39%) in optB88-vdW and 0.16 (18%) in RPBE. On average rev-vdW-DF2 put the 7 from the gas 0.56 eV (77%) too low, the 5 splittings on the surface 0.29 eV (31%) too low and the 3 recombinations 0.28 eV (22%) too high. In rev-vdW-DF2, 29 differences between them of over 0.2 eV (0.87 on average) were 58% off, and 86% had the right sign. So rev-vdW-DF2 missed our pass mark (0.2 eV and 25%, with differences under 50% off and 85% right in sign). RPBE met it. Trends between faces are barely tested. No measured case had a halogen, a precursor or a large ligand, or was on Mo or a silicide.", "A random 162 steps were searched again on PET-MAD alone, about three times as hard and from another seed. In rev-vdW-DF2 its top was over 0.1 eV lower (about 14% of a typical barrier) in 24, and that much higher in 11. Only 10 of the lower ones were converged saddles that lead to the products, and those were at most 0.5 eV lower.", "As a test of the program alone, VASP made r²SCAN+rVV10 single points on the same structures for 1099 steps of smaller fragments without spin. Its barriers differed from our DFT code's by a mean 0.004 eV (0.6% of their mean size), and by at most 0.03."], "outcome": "The top is a saddle that was converged on DFT's forces, with a negative curvature along its mode. DFT relaxations from its two sides gave the structures before and after it. Those could stop at 0.05 eV/Å, so either may be a shelf and no true minimum.", "top_above_the_reactants_eV": {"rev-vdW-DF2": 1.31, "r²SCAN+rVV10": 1.22, "optB88-vdW": 1.36, "RPBE": 1.45, "range": "0.23 eV, 17% of their mean size (0.14 eV without RPBE)"}, "reaction_energy_eV": {"rev-vdW-DF2": 0.46, "r²SCAN+rVV10": 0.17, "optB88-vdW": 0.47, "RPBE": 0.61, "range": "0.44 eV, 103% of their mean size (0.30 eV without RPBE)", "signs": "agree"}, "rates": {"about": "By transition-state theory, at kT/h over the highest in free energy of the top and the two sides, with no tunnelling, diffusion or count of equivalent paths. Where two fragments meet, a constant is per site, and is to be multiplied by both coverages. The adsorbate's atoms vibrate harmonically on a rigid slab, with imaginary modes and those under 50 cm⁻¹ raised to that, which understates the entropy of what is loosely bound.", "°C": [200, 300, 400], "forward": {"rev-vdW-DF2_zero_point_change_to_the_top_eV": -0.17, "rev-vdW-DF2_prefactor_over_the_top_at_300_°C_per_s": "2.6e+12", "log10_rate_constant_per_s": {"rev-vdW-DF2": [0.2, 2.4, 3.9], "r²SCAN+rVV10": [1.2, 3.2, 4.6], "optB88-vdW": [-0.3, 2.0, 3.6], "RPBE": [-1.3, 1.2, 2.9], "range": [2.5, 2.0, 1.7], "range_without_RPBE": [1.5, 1.2, 1.0]}}, "backward": {"rev-vdW-DF2_zero_point_change_to_the_top_eV": -0.14, "rev-vdW-DF2_prefactor_over_the_top_at_300_°C_per_s": "5.3e+12", "log10_rate_constant_per_s": {"rev-vdW-DF2": [5.1, 6.4, 7.4], "r²SCAN+rVV10": [3.1, 4.8, 6.0], "optB88-vdW": [4.8, 6.2, 7.2], "RPBE": [5.3, 6.6, 7.5], "range": [2.2, 1.8, 1.5], "range_without_RPBE": [2.0, 1.6, 1.4]}}}, "in_rev-vdW-DF2": {"apart": {"CH3C*": "C to 3 Ni", "O*": "O to 3 Ni", "CH2C*": "C to 3 Ni; C to 1 Ni", "OH*": "O to 3 Ni"}, "along_the_path": {"before": {"eV_against_the_top_on_the_structures_mesh": -1.16, "parting_C2–H5_Å": 1.1, "forming_H5–O6_Å": 2.65, "bonded": "C to 3 Ni; O to 3 Ni"}, "top": {"eV_against_the_top_on_the_structures_mesh": 0.0, "parting_C2–H5_Å": 1.47, "forming_H5–O6_Å": 1.2, "bonded": "C to 3 Ni; O to 3 Ni"}, "after": {"eV_against_the_top_on_the_structures_mesh": -0.56, "parting_C2–H5_Å": 3.71, "forming_H5–O6_Å": 0.97, "bonded": "C to 3 Ni; C to 1 Ni; O to 3 Ni"}}, "at_the_top": {"bonds_to_the_slab_Å": {"C1–Ni(s)": [1.85, 1.85, 1.96], "O6–Ni(s)": [1.89, 1.9, 2.0]}, "own_bonds_Å": {"C1–C2": 1.4, "C2–H3": 1.1, "C2–H4": 1.1, "H5–O6": 1.2}, "bader_charge_e": -1.0, "bader_charges_e": {"C1": -0.41, "C2": -0.16, "H3": 0.06, "H4": 0.06, "H5": 0.44, "O6": -0.98}, "work_function_eV": {"clean": 5.33, "with_it": 4.98}, "d_band_centre_of_the_bonded_atoms_when_clean_eV": -1.46, "moment_of_the_cell_μB": {"clean": 41.45, "with_it": 40.12}, "largest_move_of_a_slab_atom_Å": 0.11, "wavenumbers_cm-1": "1470i 161 216 302 325 364 414 436 473 571 850 927 1139 1224 1300 1390 2971 3045", "structure_Å": "C1 0.00 0.00 1.29; C2 -0.42 0.01 2.63; H3 -0.41 0.97 3.17; H4 -0.21 -0.87 3.25; H5 -1.82 -0.05 2.17; O6 -2.65 -0.01 1.31; Ni(s) 1.16 0.79 0.10; Ni(s) -0.05 -1.38 0.06; Ni(s) -1.30 0.80 0.07; Ni(s) -2.60 -1.42 0.06; Ni(s) -3.86 0.82 0.10"}}, "run_times": ["a search for a fragment's poses with the learned potential PET-MAD (69 atoms): 235 s on 16 vCPUs (Intel Xeon).", "a search for a step's saddles with the learned potential PET-MAD (70 atoms): 990 s on 16 vCPUs (Intel Xeon).", "rev-vdW-DF2 search for a saddle and its ends in our DFT code, with the learned potential PET-MAD choosing the steps (70 atoms): 2,611 s on 16 vCPUs (Intel Xeon).", "rev-vdW-DF2 relaxation of a slab in our DFT code (64 atoms): 78 s on 16 vCPUs (AMD EPYC).", "rev-vdW-DF2 single point on a slab in our DFT code, with a search for lower electronic states, 3 runs (64 to 70 atoms): 145 to 208 s each on 16 vCPUs (AMD EPYC, Intel Xeon).", "r²SCAN+rVV10 single point on a slab in our DFT code, with a search for lower electronic states, 2 runs (64 to 70 atoms): 550 to 1,177 s each on 16 vCPUs (Intel Xeon).", "optB88-vdW single point on a slab in our DFT code, with a search for lower electronic states, 2 runs (64 to 70 atoms): 158 to 171 s each on 16 vCPUs (AMD EPYC).", "RPBE single point on a slab in our DFT code, with a search for lower electronic states, 2 runs (64 to 70 atoms): 296 to 316 s each on 16 vCPUs (Intel Xeon).", "searches for saddles and their ends with a learned potential, and not DFT (70 atoms): 14 s on one shared H100.", "rev-vdW-DF2 force constants of an adsorbate by finite differences in our DFT code (70 atoms): 810 s on 16 vCPUs (AMD EPYC)."]}